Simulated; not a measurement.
{"formula": "Hf2TiNi2Rh2As4", "space_group": "Pm", "property": "lattice thermal conductivity", "of": {"temperature_K": 300}, "method": {"name": "the phonons' Boltzmann equation with three-phonon, four-phonon and isotope scattering but none by electrons, and wave-like tunnelling between branches, on forces from r²SCAN", "program": "The DFT code, phono3py 4.13 and FourPhonon 1.3, with our own scripts for the force constants", "known_error": "In our test on six metals, against the lattice's part in published calculations that have the electrons' scattering, three came within 15% and three were about 2 to 4 times too high, and four carbides and nitrides that we checked for their high values were 4 to 9 times too high."}, "notes": ["Hf and Ti are ordered here on sites with like surroundings, over which a real sample may mix them at random. The conductivity is the ordered model's. Scattering by disorder is left out, so the disordered alloy's may be several times lower, above all where it mixes unlike masses.", "The conductivity is a mean over directions, for the perfect lattice as it is at 0 K, whether or not that survives to this temperature.", "The force constants were fitted to the forces in 142 randomly displaced supercells, without the long-range forces of Born charges, which need a gap.", "In r²SCAN the crystal has no gap, or one of under 0.1 eV. Heat that electrons carry, which is most of a good metal's, is left out, and so is their scattering of phonons. In our test, InAs, InSb and black phosphorus, whose calculated gaps are under 0.1 eV, came within 13% of their measured conductivities. Cu, TiC and θ-TaN came within 15% of the lattice's part in published calculations that have that scattering, but W was 4 times as high. Al was about 2 to 3.5 times as high as published even without it. TiN, HfN, TaC and NbC, which were checked for their high values, were 4 to 9 times as high as published lattice parts.", "The strongest bonds set the cubic forces' share, which says little of a loosely held atom.", "The carriers' medians are weighted by the heat that each mode carries, and that of the free path needn't be the product of the other two. These medians follow whichever modes still carry the heat, so more scattering can raise them.", "Branches are counted from the lowest at each wavevector.", "The phonons' mesh has 819 wavevectors, and a listed mode's share of the heat is that of all its equivalent wavevectors together. The modes nearest Γ also stand for the longer waves that the mesh misses, so their shares, and those of the lowest frequencies, depend on the mesh.", "Tunnelling between branches is in the conductivity, and is left out of the shares of the heat and of the medians.", "An element's sites are numbered in the order in which the structure lists them.", "The heat capacity and the diffusivity too are the vibrations' alone.", "The supercells' electrons are smeared by 0.2 eV, which weakens any anomaly that comes from the Fermi surface.", "Wavevectors q are in the reciprocal axes of the conventional cell.", "The values leave out spin–orbit coupling."], "caution": "Some of these results are doubtful; see the notes after them.", "structure": {"cell": {"a": 6.339, "b": 3.802, "c": 7.333, "beta": 89.87}, "sites": [["Hf", "1a", 0, 0, 0], ["Hf", "1b", 0.074, 0.5, 0.6284], ["Ti", "1a", 0.5188, 0, 0.1371], ["Ni", "1a", 0.916, 0, 0.3691], ["Ni", "1b", 0.1727, 0.5, 0.2585], ["Rh", "1a", 0.3758, 0, 0.7476], ["Rh", "1b", 0.7077, 0.5, 0.8884], ["As", "1a", 0.2982, 0, 0.4213], ["As", "1a", 0.7598, 0, 0.6678], ["As", "1b", 0.3091, 0.5, 0.9569], ["As", "1b", 0.7829, 0.5, 0.2264]], "relaxed_in": "r²SCAN", "starting_structure": "a calculated one from the Open Quantum Materials Database"}, "values": {"conductivity_W_per_m_K": 4.0, "conductivity_by_axis_W_per_m_K": {"a": 3.3, "b": 4.4, "c": 4.1}, "principal_conductivities_W_per_m_K": [3.2, 4.3, 4.4], "isotopically_pure_conductivity_W_per_m_K": 4.0, "conductivity_in_100_nm_grains_W_per_m_K": 2.5, "conductivity_by_axis_within_one_100_nm_grain_W_per_m_K": {"a": 2.0, "b": 2.9, "c": 2.5}, "frequency_below_which_heat_is_carried_in_100_nm_grains_cm-1": {"50%": 56, "90%": 104}, "percent_of_heat_by_the_lowest_three_branches_in_100_nm_grains": 80, "lattice_thermal_diffusivity_mm2_per_s": 1.6, "isochoric_heat_capacity_MJ_per_m3_K": 2.42, "heat_carriers": {"median_free_path_nm": 52, "median_speed_km_per_s": 2.4, "median_lifetime_ps": 18, "percent_of_heat_capacity_that_carries_half_the_heat": 0.56}, "frequency_below_which_heat_is_carried_cm-1": {"50%": 47, "90%": 88}, "percent_of_heat_by_frequency_cm-1": {"0 to 20": 7, "20 to 40": 32, "40 to 60": 28, "60 to 80": 19, "80 to 100": 7, "100 to 120": 2, "over 120": 4}, "percent_of_heat_by_branch": {"1": 28, "2": 25, "3": 33, "4": 3, "5": 2, "6": 1, "7 to 33": 7}, "modes_that_carry_the_most_heat": [{"branch": 3, "at": "q = (0, 1/13, 0)", "equivalent_wavevectors": 2, "frequency_cm-1": 32, "speed_km_per_s": 4.7, "lifetime_ps": 55, "percent_of_heat": 3.6}, {"branch": 3, "at": "q = (0, 0, 1/7)", "equivalent_wavevectors": 2, "frequency_cm-1": 33, "speed_km_per_s": 5.0, "lifetime_ps": 49, "percent_of_heat": 3.4}, {"branch": 3, "at": "q = (1/9, 0, 0)", "equivalent_wavevectors": 2, "frequency_cm-1": 29, "speed_km_per_s": 4.9, "lifetime_ps": 52, "percent_of_heat": 3.1}, {"branch": 3, "at": "q = (0, 1/13, 1/7)", "equivalent_wavevectors": 4, "frequency_cm-1": 47, "speed_km_per_s": 4.7, "lifetime_ps": 24, "percent_of_heat": 2.6}, {"branch": 3, "at": "q = (1/9, 1/13, 0)", "equivalent_wavevectors": 4, "frequency_cm-1": 44, "speed_km_per_s": 4.6, "lifetime_ps": 21, "percent_of_heat": 2.1}, {"branch": 3, "at": "q = (1/9, 1/13, −1/7)", "equivalent_wavevectors": 4, "frequency_cm-1": 55, "speed_km_per_s": 4.5, "lifetime_ps": 20, "percent_of_heat": 1.7}, {"branch": 1, "at": "q = (1/9, 0, 0)", "equivalent_wavevectors": 2, "frequency_cm-1": 15, "speed_km_per_s": 2.6, "lifetime_ps": 110, "percent_of_heat": 1.7}, {"branch": 1, "at": "q = (1/9, 1/13, 0)", "equivalent_wavevectors": 4, "frequency_cm-1": 22, "speed_km_per_s": 2.4, "lifetime_ps": 60, "percent_of_heat": 1.7}], "heat_capacity_weighted_anharmonic_linewidth_percent_of_frequency": 1.4, "cubic_forces_at_classical_thermal_displacements_percent_of_harmonic": 18, "four_phonon_percent_of_heat_carrying_phonons_scattering": 4, "tunnelling_percent_of_conductivity": 3}, "ground_state": {"method": "r²SCAN", "program": "dft", "energy_above_hull_meV_per_atom": 48, "magnetic_order": "none"}, "notes_on_the_results": {"notes": ["Its phonons live so long that scattering by electrons, which is left out, may well dominate. So the conductivity may be several times too high, and fall too fast with temperature.", "The direction of the lowest principal value lies 20° from a.", "The conductivity would be 4% higher without four-phonon scattering, and unchanged in the relaxation-time approximation.", "Our own correction for the longest sound waves, which phono3py's mesh samples poorly, gives 15% of the conductivity.", "The grains' walls are taken to scatter every phonon. The conductivity in grains includes 0.13 W/(m K) of tunnelling, which was calculated again with the walls' scattering added to the modes' widths. The values by axis within one grain include tunnelling.", "Tunnelling isn't calculated again for the mean values without four-phonon scattering and with one isotope of each element, but is held at 0.13 W/(m K).", "By the fitted force constants, the lowest optical mode at Γ is 90 cm⁻¹, moving the atoms mostly along c, with 39% of its kinetic energy on As (13% on As4 and 11% on As2), 35% on Hf (19% on Hf1 and 17% on Hf2) and 18% on Rh (11% on Rh2); and the lowest mode of the waves that double the cell, at q = (0, 0, 1/2), is 50 cm⁻¹, moving the atoms mostly along a, with 47% of its kinetic energy on Hf (30% on Hf1 and 17% on Hf2), 24% on As (12% on As3) and 23% on Rh (13% on Rh2). A mode can be low because its atoms are heavy, so these shares needn't show which atom is held most loosely.", "A separate calculation of its harmonic spectrum, by frozen waves, found no imaginary mode at its own wavevectors."]}, "run_times": {"this_property": ["Drawing of randomly displaced supercells: 2 s on 4 vCPUs (Intel Xeon).", "r²SCAN single point, 146 runs: from 15 s (33 atoms, 36 k-points) to 4.3 min (55 atoms, 4×4×4 k-mesh) on 16 vCPUs, summing to 2.6 h.", "phono3py and FourPhonon, phonon Boltzmann transport with three-phonon scattering and randomly sampled four-phonon processes, after a fit of force constants to given forces (11 atoms, 819 three-phonon q-points): 7.3 min on 16 vCPUs (AMD EPYC).", "Together these used 43 vCPU-hours."]}}